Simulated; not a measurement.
{"formula": "V", "space_group": "Im-3m", "property": "relaxed structure and ground state", "method": {"name": "RPBE", "program": "dft", "in_general": "The crystal is relaxed with density functional theory in a plane-wave PAW code, using RPBE, a GGA functional, with spin. DFT starts from a learned potential's guess (PET-MAD or PET-OMat) where that lies near the starting structure, and from the starting structure too where the guess goes far. A few collinear magnetic orders are tried wherever a moment survives, and the relaxation keeps the starting symmetry unless such an order lowers it. All this is at 0 K, for perfectly ordered crystals, without zero-point energy, spin–orbit coupling, a Hubbard U or long-range dispersion forces."}, "values": {"volume_Å3_per_atom": 13.78, "density_g_per_cm3": 6.14, "formation_energy_eV_per_atom": 0.0, "band_gap_eV": 0.0, "magnetic_order": "none"}, "structure": {"cell": {"a": 3.02}, "sites": [["V", "2a", 0, 0, 0]], "relaxed_in": "RPBE", "starting_structure": "a measured one from the Crystallography Open Database", "before_relaxation": {"space_group": "Im-3m", "cell": {"a": 3.026}, "sites": [["V", "2a", 0, 0, 0]]}}, "measured": ["Measured at 300 K: a = 3.026 Å (Evans et al., Inorganic Chemistry, 2009; COD 4302557). The relaxed volume is 0.6% smaller."], "notes_on_the_results": {"notes": ["Relaxed V: space group Im-3m, 1 atom in the primitive cell, 13.78 Å³ per atom, 6.14 g/cm³", "Neighbours: V has 14 V (8 at 2.62 and 6 at 3.02 Å).", "Formation energy: 0.000 eV per atom, from bcc V (space group Im-3m).", "Magnetism: no moments. No lower state came from starting with parallel or opposed spins. The first, coarse run had moments, which died in the relaxation.", "Band gap (RPBE): none, so it is a metal. The density of states at the Fermi level, averaged over about 0.1 eV, is 1.85 per eV per atom."]}, "run_times": {"this_calculation": ["RPBE single point, 5 runs: from 1 s (1 atom, 16×16×16 k-mesh, spin-polarised, light settings) to 4 s (2 atoms, 2,048 k-points, spin-polarised, light settings) on 4 vCPUs (AMD EPYC), summing to 10 s.", "RPBE relaxation, 3 runs (1 atom, 4 steps): from 4 s to 8 s (both of those: 19×19×19 k-mesh, spin-polarised) on 4 vCPUs (AMD EPYC), summing to 18 s.", "RPBE single point with band energies (1 atom, 15×15×15 k-mesh, bands at 467 k-points): 1 s on 4 vCPUs (AMD EPYC).", "Together these used 1.9 vCPU-minutes."]}}